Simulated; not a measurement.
{"what": "Modifying a surface, as before an etch: added Br, on bare Si(111), with adatoms and rest atoms (2×2)", "coverage": "6 Br atoms in the cell, which is 3.9 per nm², or 1/2 for each (1×1) cell of the unreconstructed face", "series": "The coverage changes, through 2, 4, 6, 8, 12, 16, 18 and 24 in the cell.", "method": "Plane-wave PAW DFT in our DFT code, with a smooth cutoff centred on 570 eV, a Γ-centred 3×3 mesh, a dipole correction, and Gaussian smearing of 0.02 eV, extrapolated to zero. Slabs and gases were relaxed in r²SCAN+rVV10. RPBE, rev-vdW-DF2 and HSE06 are single points on the r²SCAN+rVV10 structures and lattice, and of those only rev-vdW-DF2 has dispersion. The cell keeps the untreated lattice, so a modified layer can be strained. Energies have no zero-point, thermal or spin–orbit terms, and none is a barrier. Each slab's energy had a search for lower electronic states, spin-polarised ones included (a lighter one in HSE06). Each gas is the lowest of a few shapes, in each functional's own lowest spin, which needn't be the measured ground state.", "starting_surface": "H₁₂Si₇₅, over 153.5 Å². The slab was cut from the bulk crystal, with 3 bilayers, adatoms on T4 sites and an H-capped back. The lowest bilayer and its H are held. The (2×2) pattern is a model of the real face's larger 7×7 reconstruction.", "search": "Basin hopping with short anneals, on the learned potentials PET-MAD-XS and PET-MAD-S (1.6), which have no spin, tried 6,056 structures, with the added atoms on the surface, in its bonds and beneath it. The lowest structures at a neighbouring coverage (after a further search) and with other added elements were also tried here, first on a learned potential. The structure shown was missed by this coverage's own search, and made from the lowest with another element in the added one's place. The surface's own atoms could move, but none was added or lost. A structure didn't count if a molecule had come off, if two like added atoms had bonded, if one lay among the held atoms, or if it stood over 6 Å above the starting top. DFT calculated 17 of them and relaxed 4, with PET-MAD-S choosing the optimiser's steps. The lowest in this cell needn't be the real surface's form, nor one that it can reach.", "known_errors": "This kind's check against measurements passed for structures, and missed for energies and levels. In r²SCAN+rVV10, 25 bond lengths of adatoms on metals, Si and Ge were off by a mean 1.3% (0.03 Å), and the commonest site was right in all 30 layers, though for I on Ni(100) the lowest structure was a rebuilt one, and not the measured overlayer. It overbound H, O, Cl and I on metals by a mean 12% of the bond to the free atom (0.41 eV in 14 cases, against a mark of 8%), and by 28% in the four with a halogen. On those 14, rev-vdW-DF2 erred by 12% and RPBE by 5%. They take the lowest calculated coverage, which can be below the measured one. In r²SCAN+rVV10, eight changes of a work function, ionisation energy or electron affinity were off by a mean 38% (0.51 eV, against a mark of 25%), and 11 of 12 measured signs were right. The largest error was 87% (2.6 eV), for O on diamond, where the search found a rebuilt layer that the real surface needn't have. No binding energy was checked on a semiconductor. Against nine measured enthalpies of reactions among main-group gases, the bare electronic energies were off by a mean 2% (0.16 eV) in r²SCAN+rVV10, 8% in RPBE, 5% in rev-vdW-DF2 and 2% in HSE06. Against four of tungsten's fluorides, which also lack spin–orbit coupling, r²SCAN+rVV10 overbound by a mean 7% (0.9 eV). Removal energies haven't been checked against measurements, and aren't etch rates. They can jump by several eV between coverages, with how well the hole heals. Of about 1,600 whose remaining atoms another calculation also reached, a fifth were over 10% lower with the rest in its lowest known form. RPBE's removal energies can be far below the others'. In one test each on Si, TiN and HfO₂, relaxing the slabs in RPBE at its own volume raised them by 1, 5 and 19% (up to 0.65 eV), which closed under a fifth of that difference. A second search, twice as hard and from another seed, ended over 0.05 eV a cell above or below the first in 3 of 78 plain overlayers, and in 33 of 76 rebuilt layers. Those 33 differed by a median 3% of the mean reaction energy (0.04 eV), and four by over 10%. On the same structures and one k-point, VASP differed from our DFT code by a mean 0.7% in both 173 reaction energies (0.01 eV) and 100 removal energies (0.03 eV). Lower structures can still have been missed. A rebuilt layer's shift of levels depends on the structure that its search ended in, which all the methods share. In 76 such layers a second search moved it by a mean 22% (0.24 eV) in r²SCAN+rVV10, and by up to 2 eV, with a change of sign. It moved 78 plain overlayers' shifts by a mean 4%, and seven of those by 0.05 to 0.5 eV.", "lowest_structure_in_r²SCAN+rVV10": "Back bonds broken in the cell: 6. Added atoms that lie beneath a neighbour: 0. Atoms other than H, N, O, S and halogens that lie over 1.2 Å from the starting places that they best match: 2 Si (up to 3.8 Å). New bonds among the surface's own atoms: 4 Si–Si.", "reaction_energies_eV (negative is downhill)": [{"reaction": "1/2 Br₂(g) → Br(surface)", "mean_from_the_starting_surface": {"r²SCAN+rVV10": -2.48, "RPBE": -2.05, "rev-vdW-DF2": -2.26, "HSE06": -2.37}, "methods_on_its_sign": "they agree", "mean_from_4_to_6_in_the_cell": {"r²SCAN+rVV10": -2.38, "RPBE": -2.07, "rev-vdW-DF2": -2.21, "HSE06": -2.31}}, {"reaction": "Br(g) → Br(surface)", "mean_from_the_starting_surface": {"r²SCAN+rVV10": -3.65, "RPBE": -3.17, "rev-vdW-DF2": -3.5, "HSE06": -3.51}, "methods_on_its_sign": "they agree"}, {"reaction": "HBr(g) → Br(surface) + 1/2 H₂(g)", "mean_from_the_starting_surface": {"r²SCAN+rVV10": -1.96, "RPBE": -1.58, "rev-vdW-DF2": -1.82, "HSE06": -1.83}, "methods_on_its_sign": "they agree"}], "taking_off_an_atom": {"about": "The energy to take one atom of the surface into the gas, alone or with ligands from within 5 Å. PET-MAD-S ranked up to 12 unlike atoms that have enough within that reach, mostly with only their own and the nearest others, and DFT relaxed what the easiest of those left behind. That had no further search, so each value is an upper bound on its reaction's energy in this cell. A lone atom was taken from a modified site. Bonds and moves are net changes, since a like atom can drop into the hole. Only these products were tried.", "from_this_surface": [{"leaves_as": "SiBr(g)", "its_unpaired_electrons_in_r²SCAN+rVV10": 1, "energy_eV": {"r²SCAN+rVV10": 4.68, "RPBE": 4.22, "rev-vdW-DF2": 4.65, "HSE06": 4.53}, "methods_on_the_sign": "they agree", "bonds_cut": {"Si–Si": 3}, "its_ligands": "It had 1 of its 1 ligand already.", "atoms_tried": 7, "largest_move_of_the_rest_Å": 0.49}, {"leaves_as": "SiBr₂(g)", "its_unpaired_electrons_in_r²SCAN+rVV10": 0, "energy_eV": {"r²SCAN+rVV10": 4.49, "RPBE": 3.76, "rev-vdW-DF2": 4.43, "HSE06": 4.23}, "methods_on_the_sign": "they agree", "bonds_cut": {"Si–Si": 3, "Si–Br": 1}, "its_ligands": "It had 1 of its 2 ligands, and took 1 from other atoms.", "atoms_tried": 5, "largest_move_of_the_rest_Å": 0.49}], "from_the_starting_surface": [{"leaves_as": "Si(g)", "its_unpaired_electrons_in_r²SCAN+rVV10": 2, "energy_eV": {"r²SCAN+rVV10": 5.23, "RPBE": 4.85, "rev-vdW-DF2": 5.2, "HSE06": 5.11}, "methods_on_the_sign": "they agree", "bonds_cut": {"Si–Si": 4}, "atoms_tried": 5, "largest_move_of_the_rest_Å": 0.53}]}, "the_modified_layer": {"about": "All in r²SCAN+rVV10, as means over each group. For the surface's own atoms, two numbers are the values before and after the modification. Bonds are judged by distance. A back bond joins two of the starting surface's atoms, other than H and terminal groups, and counts as broken once it's 25% longer or another atom has gone into it. ICOHP (more negative for a stronger covalent bond, and not a bond energy) and the bond order ICOBI come from our DFT code's own, still provisional projection, and compare only between bonds of the same elements. Bader's charges are left out where their basins are in doubt. Löwdin's depend on the projection, and show only trends.", "added_atoms": [{"atoms": "6 Br, bonded to 1 Si", "height_over_those_Å": 2.24, "Bader_charge_e": -0.68, "Löwdin_charge_e": -0.16, "Br–Si": {"length_Å": 2.239, "ICOHP_eV": -6.24, "ICOBI": 0.9}}], "lowest_and_highest_added_atom_over_the_starting_top_Å": [1.13, 2.48], "mean_distance_to_the_nearest_like_added_atom_Å": {"Br": 4.3}, "the_surface's_atoms": [{"atoms": "6 Si, bonded to 1 Br of the added atoms", "rise_Å": 0.11, "Bader_charge_e": [0.08, 0.64], "change_of_Löwdin_charge_e": 0.26, "back_bonds_an_atom": {"before": 3.8, "kept": 2.5, "broken": 1.3, "new": {"Si": 0.7}}, "kept_back_bonds": {"to": "Si", "length_Å": [2.413, 2.415], "ICOHP_eV": [-4.73, -4.83], "ICOBI": [0.856, 0.833]}}], "broken_back_bonds_in_the_cell": 6}, "levels_eV": {"about": "The edges are the highest filled and lowest empty levels on the mesh, from the vacuum over the top face. The whole slab's are often states of its untreated back, so the upper half's take only levels with a third or more of their weight above about the starting slab's middle, and can jump by 1 eV or more as a level crosses that share. They are a thin slab's, which may be surface states, and aren't the bulk's ionisation energy or electron affinity.", "edges": {"r²SCAN+rVV10": {"before": {"whole_slab": [-5.07, -4.35], "upper_half": [-5.07, -4.35]}, "after": {"whole_slab": [-5.58, -4.38], "upper_half": [-5.58, -4.38]}}, "HSE06": {"before": {"whole_slab": [-5.21, -4.15], "upper_half": [-5.21, -4.15]}, "after": {"whole_slab": [-5.85, -4.25], "upper_half": [-5.85, -4.25]}}}, "rise_of_the_vacuum_level_over_the_held_atoms'_potential": {"r²SCAN+rVV10": 0.39, "RPBE": 0.4, "rev-vdW-DF2": 0.41, "HSE06": 0.5}}, "other_structures": {"others_that_r²SCAN+rVV10_relaxed_to_within_0.01_to_0.2_eV_a_cell": 0, "some_with_other_sites_or_bonds (which needn't be the next lowest)": [{"r²SCAN+rVV10_energy_above_this_one_eV_a_cell": 0.33, "added_atoms": "6 Br bonded to 1 Si. Broken bonds of the surface's own: 0."}, {"r²SCAN+rVV10_energy_above_this_one_eV_a_cell": 0.84, "added_atoms": "6 Br bonded to 1 Si. Broken bonds of the surface's own: 7. New ones: 3."}]}, "structure": {"about": "Relaxed in r²SCAN+rVV10, in Cartesian Å, and without its 60 deepest atoms.", "cell": [[13.315, 0.0, 0.0], [-6.657, 11.531, 0.0], [0.0, 0.0, 29.0]], "added": ["Br -2.24 7.69 14.21", "Br 1.12 1.94 14.21", "Br 7.78 1.90 14.21", "Br 5.61 5.65 12.86", "Br 5.61 9.73 12.86", "Br 2.09 7.69 12.86"], "others": ["Si -2.24 7.69 11.98", "Si 1.12 1.94 11.98", "Si 7.78 1.91 11.98", "Si 5.56 5.74 10.62", "Si 5.56 9.64 10.62", "Si 2.19 7.69 10.61", "Si 2.12 3.66 10.57", "Si -4.23 7.69 10.57", "Si 8.77 0.18 10.57", "Si 5.80 1.88 10.56", "Si -0.86 1.96 10.56", "Si -1.27 5.97 10.56", "Si -1.27 9.41 10.56", "Si 8.78 3.60 10.56", "Si 2.13 0.24 10.56", "Si -2.22 3.84 9.99", "Si 4.44 0.00 9.99", "Si 1.03 5.73 9.92", "Si 7.83 5.71 9.92", "Si 4.45 3.76 9.92", "Si -5.48 9.66 9.92", "Si 1.03 9.64 9.92", "Si 11.11 0.08 9.92", "Si 4.44 7.69 9.87", "Si 1.13 1.95 9.32", "Si 7.78 1.89 9.32", "Si -2.25 7.69 9.32"]}, "run_times": ["r²SCAN+rVV10 relaxation of the starting surface in our DFT code, with other functionals' single points (87 atoms): 509 s on 16 vCPUs (AMD EPYC).", "r²SCAN+rVV10 relaxations of a gas in our DFT code, with other functionals' single points, 7 runs (1 to 3 atoms): 29 to 625 s each on 8 vCPUs (AMD EPYC).", "r²SCAN+rVV10 relaxations with the treatment undone, in our DFT code (87 atoms): 248 s on 16 vCPUs (AMD EPYC 9755).", "r²SCAN+rVV10 relaxations of the surfaces that products leave behind, in our DFT code, with other functionals' single points, 2 runs (86 to 90 atoms): 1,273 to 7,380 s each on 16 vCPUs (AMD EPYC, AMD EPYC 9755).", "HSE06 single points in our DFT code, from r²SCAN+rVV10's states, 2 runs (87 to 93 atoms): 68 to 91 s each on one H100.", "basin hopping on the learned potentials PET-MAD-XS and PET-MAD-S (1.6), 3 runs (93 atoms): 1,023 to 1,186 s each on 16 vCPUs (AMD EPYC, Intel Xeon).", "r²SCAN+rVV10 relaxations of a coverage's candidates in our DFT code, with other functionals' single points, 2 runs (93 atoms): 951 to 1,652 s each on 16 vCPUs (AMD EPYC, AMD EPYC 9755).", "relaxations with a learned potential, and not DFT, 3 runs (93 atoms): 1 s each on one shared H100.", "a look for atoms to remove, on the learned potential PET-MAD-S (1.6): 47 s on 16 vCPUs (Intel Xeon)."]}